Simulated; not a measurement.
{"formula": "Hg4BeSe5", "space_group": "I-4", "property": "point defect", "of": {"defect": "Be vacancy"}, "method": {"name": "r²SCAN+rVV10 supercell at one k-point, searched from several starting structures in PBEsol, corrected for its size, and set against HSE06's band edges", "program": "VASP 6.6.1, with our DFT code for the band edges and the permittivity, and pydefect 0.10.1 for the correction"}, "notes": ["The remaining notes are on the crystal's structure and ground state.", "With spin–orbit coupling a gap in r²SCAN+rVV10 is usually too narrow, so it needn't be nearer the real one than the gap without."], "caution": "Some of these results are doubtful; see the notes after them.", "structure": {"cell": {"a": 9.336, "c": 5.957}, "sites": [["Hg", "8g", 0.1011, 0.2874, 0.4983], ["Be", "2a", 0, 0, 0], ["Se", "2c", 0, 0.5, 0.25], ["Se", "8g", 0.0843, 0.8201, 0.789]], "relaxed_in": "r²SCAN+rVV10", "starting_structure": "a calculated one, made by putting other elements into a structure from the Materials Project or the Crystallography Open Database and relaxing it with the learned potential PET-OMat"}, "values": {"host_band_gap_eV": 0.62, "stable_charges": [2, 0, -2], "further_charges_may_be_stable": true, "transition_levels": [{"charges": "+2/0", "above_valence_band_eV": 0.13, "below_conduction_band_eV": 0.49}, {"charges": "0/-2", "above_valence_band_eV": 0.33, "below_conduction_band_eV": 0.29}], "formation_energy_with_fermi_level_at_valence_band_top_eV": {"+4": 1.09, "+3": 1.06, "+2": 0.85, "0": 1.1, "-2": 1.76}, "formation_energy_with_fermi_level_in_mid_gap_eV": 1.1, "growth_for_these_energies": {"favours_the_defect": "most", "chemical_potentials_from_elements_at_0_K_eV": {"Be": -1.89}, "in_equilibrium_with": ["the phases into which the crystal would decompose, in its place", "elemental Se", "solid BeSe from the Materials Project"]}, "opposite_growth": {"chemical_potentials_from_elements_at_0_K_eV": {"Be": -1.38}, "in_equilibrium_with": ["the phases into which the crystal would decompose, in its place", "elemental Hg", "solid BeSe from the Materials Project", "solid HgSe from the Materials Project"], "adds_to_formation_energy_eV": 0.51}}, "ground_state": {"method": "r²SCAN+rVV10", "program": "our DFT code", "energy_above_hull_meV_per_atom": 35, "magnetic_order": "none"}, "notes_on_the_results": {"notes": ["Charges from +4 to −2 were calculated, in a supercell of 50 atoms whose images lie 11.1 Å apart. There, at one mean-value k-point, away from Γ, VASP relaxed 26 defect structures with PBEsol, and then, with r²SCAN+rVV10, the best at each charge that the defect held. A relaxation stops, often at its first step in the second functional, once it is predicted to gain under 4 meV more in the first or 8 meV in the second, and that gain is counted. One that runs out of steps may have up to 50 meV left. The size correction (after Kumagai and Oba) uses a static permittivity of 18.8 to 20.0 by axis, from our DFT code's perturbation theory with r²SCAN. That functional gives this crystal a direct gap of only 0.16 eV, so the permittivity is a rough one, from a coarse k-mesh that avoids the points of high symmetry.", "Aligned by the mean electrostatic potential, HSE06's valence-band top lies 0.24 eV below r²SCAN+rVV10's, and its conduction-band bottom 0.25 eV above r²SCAN+rVV10's, whose gap is 0.12 eV with the supercell's settings. Spin–orbit coupling is left out, and may narrow that gap by up to a few tenths of an eV. Unless it is said below, a deep level stays put while those edges move, so its depth changes by that edge's shift.", "The level (+2/0) takes more than one electron at once, and there the charge +1 lies at most 0.13 eV higher (which is what a free hole adds to the charge of 0), so the size of any negative U isn't known. The level (0/−2) takes more than one electron at once (negative U), and there the charge −1 lies 0.27 eV higher by a hydrogen-like estimate.", "At a charge of −2, its 4 nearest Se (at first 2.24 Å away) move about 0.1 Å inwards. At a charge of 0, its 4 nearest Se (at first 2.24 Å away) move by 0.1 to 0.4 Å inwards, and two Se have formed a bond of 2.41 Å. At a charge of +2, one Se atom nearby moves 1.7 Å towards the site, and then has 2 Se at 2.39 Å.", "At a charge of +4 it or the atoms near it can rearrange, but the best such structure that was found misses being stable by 0.24 eV where it comes nearest: one Se atom nearby moves 2.2 Å, into the empty site, and then has 3 Se at 2.40 to 2.43 Å.", "These energies put the crystal 35 meV per atom above its competing phases of other formulas, so it is taken as level with them, which narrows the chemical potentials' range or fixes them.", "At a charge of 0 or above, the vacancy's holes can bond the anions around it in many ways. So further starting structures brought those anions together, or moved one towards the empty site. The most promising new structures, if any, were also relaxed in r²SCAN+rVV10, and count where it finds them clearly lower. A still lower one isn't ruled out. That near the valence-band top, and at so high a charge, (+2/0) may not lie in the gap at all, given the error of the correction for the cell's size. That near the conduction-band bottom, and at so high a charge, (0/−2) may not lie in the gap at all, given the error of the correction for the cell's size.", "At a charge of +3, where it isn't stable, the last carriers may be the band's own, which only so small a cell holds near the defect. The level (+2/0) lies inside r²SCAN's own valence band, and would leave the gap if it moved with that edge to HSE06's. Only the nearest neighbours are listed, so longer bonds may be left out.", "The remaining notes are on the crystal's structure and ground state.", "In r²SCAN+rVV10, a gap as narrow as this crystal's is often half the real one, or less."], "on_the_method": {"known_error": "This sort of defect wasn't checked systematically, but donors' levels deeper than 0.1 eV were 0.4 eV from measured ones on average, and anion vacancies' 0.6 eV; formation energies were 0.5 eV off for Schottky and Frenkel pairs, nearly all in halides, and a like calculation of neutral oxygen vacancies was 0.8 eV off."}}, "run_times": {"this_property": ["Our DFT code, r²SCAN single point, 2 runs (10 atoms): 8 s (32 k-points) and 15 s (160 k-points) on 4 vCPUs (AMD EPYC).", "Our DFT code, r²SCAN single point with band energies (10 atoms, 96 k-points, bands at 91 k-points): 10 s on 16 vCPUs (AMD EPYC).", "Our DFT code, r²SCAN single point with band energies, 2 runs (10 atoms, 96 k-points, bands at 3 k-points): 10 s each on 4 vCPUs (AMD EPYC).", "Our DFT code, HSE06 single point (10 atoms, 81 k-points): 86 s on 16 vCPUs (Intel Xeon).", "Our DFT code, HSE06 single point with band energies (10 atoms, 81 k-points, bands at 3 k-points): 81 s on 16 vCPUs (AMD EPYC).", "Our DFT code, r²SCAN single point with band energies (10 atoms, 81 k-points, bands at 4 k-points): 15 s on 4 vCPUs (Intel Xeon 6975P-C).", "Our DFT code, r²SCAN DFPT permittivity and Born charges with their ground state (10 atoms, 45 k-points): 12 min on 4 vCPUs (Intel Xeon 6975P-C).", "Our DFT code, r²SCAN DFPT Γ-point phonons with their ground state (10 atoms, 45 k-points): 93 min on 4 vCPUs (AMD EPYC).", "pydefect, finite-size charge corrections, 25 runs: 2 to 3 s each on 4 vCPUs, summing to 57 s.", "Its runs, timed or not, include those on the perfect crystal, and any on an element, but not those behind its hull of competing phases."]}}